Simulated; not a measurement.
{"formula": "Ba3Ga2Al2", "space_group": "Immm", "property": "electric field gradients and quadrupole couplings", "method": {"name": "r²SCAN", "program": "dft", "known_error": "In our tests on 74 crystals, none a known magnet or with a U, 83 quadrupole couplings lay typically 10% from the measured ones, but small ones can be far off, and in four salts with nearly degenerate d orbitals Fe's Mössbauer splittings were mostly 1.6 to 3 times too large."}, "notes": ["The gradients are for atoms at rest. Vzz is the tensor's principal value of largest size. A coupling is the size of eQVzz/h, for the isotope's tabulated quadrupole moment Q (Stone, IAEA, INDC(NDS)-0833, 2021). A site's number counts its element's sites in the structure's order.", "The gradients are those of the magnetic state, whose order, uneven filling of the orbitals or slight distortion can give a site a gradient or an asymmetry that the structure's symmetry forbids. Where it makes a site's atoms differ, the largest is given. An NQR line leaves out the hyperfine field of that order, which would split it."], "caution": "Some of these results are doubtful; see the notes after them.", "values": {"sites": {"Ba1": {"Vzz_1e21_V_per_m2": -4.88, "asymmetry": 0.48, "isotope": "137Ba", "quadrupole_coupling_size_MHz": 27.8, "highest_NQR_line_MHz": 14.4}, "Ba2": {"Vzz_1e21_V_per_m2": 4.24, "asymmetry": 0.97, "isotope": "137Ba", "quadrupole_coupling_size_MHz": 24.2, "highest_NQR_line_MHz": 13.9}, "Ga": {"Vzz_1e21_V_per_m2": -4.58, "asymmetry": 0.52, "isotope": "69Ga", "quadrupole_coupling_size_MHz": 18.9, "highest_NQR_line_MHz": 9.88}, "Al": {"Vzz_1e21_V_per_m2": -1.6, "asymmetry": 0.2, "Vzz_axis": "along a", "isotope": "27Al", "quadrupole_coupling_size_MHz": 5.67, "highest_NQR_line_MHz": 1.69}}}, "structure": {"cell": {"a": 4.502, "b": 5.2, "c": 20.196}, "sites": [["Ba", "2a", 0, 0, 0], ["Ba", "4j", 0.5, 0, 0.1842], ["Ga", "4j", 0.5, 0, 0.37], ["Al", "4i", 0, 0, 0.4331]], "relaxed_in": "r²SCAN", "starting_structure": "a calculated one from the Alexandria database"}, "ground_state": {"method": "r²SCAN", "program": "dft", "energy_above_hull_meV_per_atom": 51, "magnetic_order": "ferromagnetic", "kind_of_order_is_decided_in_this_method": false}, "notes_on_the_results": {"notes": ["By Löwdin's projections, Al's p orbital along the axis of Vzz holds 0.74 electrons, and the two across it 0.72 each on average. These counts move charge from anions to cations, so they compare only between sites with like neighbours, and to about 0.03 electron. In our tests an imbalance of under 0.2 electron followed the gradient poorly.", "At Ba1, Ba2 and Ga, a coarser mesh of k-points may change the gradient by up to a quarter, or by 0.04 × 10²¹ V/m² where it is small.", "Where the asymmetry is near 1, Vzz's sign and axis say little.", "The remaining notes are on the crystal's structure and ground state.", "The magnetic order is undecided, since no order with opposed spins was tried. DFT often gives a metal weak moments that the real one lacks, so this one's may not be real."]}, "run_times": {"this_property": ["r²SCAN single point with electric field gradients, 2 runs (7 atoms, spin-polarised): 44 s (784 k-points) and 96 s (1,728 k-points) on 16 vCPUs (AMD EPYC).", "r²SCAN single point (7 atoms, 392 k-points, spin-polarised): 34 s on 16 vCPUs (AMD EPYC).", "Together these used 46 vCPU-minutes."]}}